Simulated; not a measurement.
{"reaction": "Pt(thd)2 → Pt(thd) + thd", "what": "Loss of thd from bis(2,2,6,6-tetramethyl-3,5-heptanedionato)platinum as a radical, in the gas", "ligands": {"thd": "2,2,6,6-tetramethyl-3,5-heptanedionato"}, "about": "Each species is calculated as one uncharged molecule in vacuum, in its lowest form found, whatever its form in a real solid, liquid or vapour. Molecules are chosen to fill series, and some have never been made.", "series": ["Loss of thd from M(thd)2 as a radical, in the gas", "Loss of X from PtX2 as a radical, in the gas"], "method": {"program": "The DFT code, in Gaussian basis sets, with all electrons and scalar relativity (X2C).", "structures": "Shapes, conformers and spins were searched with the learned potential OrbMol-v2. The lowest few of each spin were then relaxed in PBE0-D3(BJ), which also gave the harmonic vibrations. That used x2c-TZVPPall on C and H, and the energies' basis on other atoms.", "energies": "Single points on those structures, each with a search for lower electronic states, in x2c-TZVPPall (quadruple zeta from K on) with added diffuse functions, and with no counterpoise correction. Open shells are unrestricted, and so is a singlet where that lowers it. Each species has the spin that is lowest in ωB97M-V, which is the main method. ωB97M(2) is a double hybrid. Its second-order term can fail badly for a partly filled d shell, above all in the first row.", "thermal_terms": "An ideal gas at 1 bar, of rigid rotors with PBE0-D3(BJ)'s unscaled harmonic vibrations. The entropy of modes under about 100 cm⁻¹ is damped by Grimme's formula. Only one conformer counts, so entropies and free energies of floppy molecules are rough. All the methods share these terms, and the spin–orbit shift.", "charges_and_bond_orders": "Intrinsic charges and spin populations come from the DFT code's own form of intrinsic atomic orbitals, and bond orders are Wiberg–Mayer indices in similar orbitals.", "spin_orbit_coupling": "Its shift is that of self-consistent two-component PBE0, in a triple-zeta basis with spin–orbit core potentials on heavy atoms. A light degenerate radical has its first-order lowering instead, and a free F, Cl or Br atom has its hydride's shift plus that lowering (an atom's from the DFT code's built-in PBE atom)."}, "check_against_measurements": "This reaction counts as unchecked, as the check had too few cases like it. On 30 measured transition metals' bond enthalpies (nearly all to F, Cl or methyl, and none of them to Zr or Hf), ωB97M-V is off by a mean of 18 kJ/mol (4.8%), and passes the marks that were set beforehand.", "check_of_the_search": "Of 139 random reactions that were searched again, with 2.5 times the effort and other random starts, 0 of 263 species and 2 of 32 saddles came out over 4 kJ/mol lower. The largest fall in a barrier was 41 kJ/mol (13%). The reaction enthalpies moved by a mean of 0.1 kJ/mol (0.04%). That leaves out 1 whose repeat hadn't ended.", "products_less_reactants": {"enthalpy_at_298_K_kJ_per_mol": {"ωB97M-V": 470.2, "PBE0-D3(BJ)": 477.2, "r²SCAN-D4": 491.1, "ωB97M(2)": 500.3}, "agreement": "The 4 values agree on its sign. They span 30 kJ/mol, or 6% of ωB97M-V's.", "its_parts_kJ_per_mol": {"ωB97M-V electronic energy": 485.2, "spin–orbit shift": -0.3, "PBE0-D3(BJ) zero-point energy": -18.2, "heating to 298 K": 3.4}, "PBE0-D3(BJ)_entropy_at_298_K_J_per_mol_K": 271, "ωB97M-V_Gibbs_energy_at_1_bar_kJ_per_mol": {"298 K": 389, "500 K": 333, "700 K": 276}, "D3(BJ)_dispersion's_part_of_PBE0's_value_kJ_per_mol": 19.8}, "the_broken_bond_in_PBE0-D3(BJ)": {"ligand": "thd", "binds": "by 2 of its 2 possible donor atoms", "distances_Å": {"Pt–O": [1.971, 1.972]}, "sum_of_those_bonds'_orders": 0.88, "ligand's_intrinsic_charge_e": -0.42, "ligand's_Bader_charge_e": -0.51, "electronic_energy_to_part_the_unrelaxed_fragments_kJ_per_mol": 554, "their_relaxation_afterwards_kJ_per_mol": {"the rest": -10, "the ligand": -52}}, "ceilings_on_the_rate": {"method": "A rough ceiling, as no path was searched: the equilibrium constant, times the rate at which the two products would rejoin if every collision of hard spheres 5 Å across did so, and at most kT/h. A barrier to rejoining, a change of spin or the need to line up makes the real rate lower, perhaps by powers of ten. It's the forward rate alone, in the high-pressure limit, so a small molecule at a reactor's pressure can be far slower, and a surface far faster. The rates aren't checked against measurements, and an error of 10 kJ/mol changes one 8-fold at 300 °C. The methods share their entropies, whose error can be tenfold too, and isn't in the spread.", "200 °C": {"log10_of_the_rate_per_s": {"ωB97M-V": -28.0, "PBE0-D3(BJ)": -28.8, "r²SCAN-D4": -30.3, "ωB97M(2)": -31.3}, "spread_across_methods_in_powers_of_ten": 3.3, "in_ωB97M-V": {"set_by": "the products' parting", "ΔH_kJ_per_mol": 470, "log10_of_the_prefactor_of_exp(−ΔH/RT)_per_s": 23.8}}, "300 °C": {"log10_of_the_rate_per_s": {"ωB97M-V": -18.9, "PBE0-D3(BJ)": -19.6, "r²SCAN-D4": -20.8, "ωB97M(2)": -21.7}, "spread_across_methods_in_powers_of_ten": 2.8, "in_ωB97M-V": {"set_by": "the products' parting", "ΔH_kJ_per_mol": 469, "log10_of_the_prefactor_of_exp(−ΔH/RT)_per_s": 23.8}}, "400 °C": {"log10_of_the_rate_per_s": {"ωB97M-V": -12.6, "PBE0-D3(BJ)": -13.1, "r²SCAN-D4": -14.2, "ωB97M(2)": -14.9}, "spread_across_methods_in_powers_of_ten": 2.3, "in_ωB97M-V": {"set_by": "the products' parting", "ΔH_kJ_per_mol": 468, "log10_of_the_prefactor_of_exp(−ΔH/RT)_per_s": 23.8}}}, "species": [{"species": "Pt(thd)2", "name": "bis(2,2,6,6-tetramethyl-3,5-heptanedionato)platinum", "formula": "C22H38O4Pt", "spin": "singlet", "spins_tried": ["singlet", "triplet"], "starts_relaxed": {"by the learned potential": 54, "by DFT, until clearly higher": 3}, "in_PBE0-D3(BJ)": {"bonds_to_the_centre": [{"ligand": "thd", "count": 2, "binds": "by 2 of its 2 possible donor atoms", "distances_Å": {"Pt–O": [1.971, 1.972]}, "sum_of_those_bonds'_orders": 0.88, "ligand's_intrinsic_charge_e": -0.42}], "angles_degrees": {"O–Pt–O": [86, 94, 180]}, "centre's_charge_e": {"intrinsic": 0.84, "Bader": 1.01}, "dipole_moment_D": 0.01, "highest_filled_level_eV": -5.87, "orbital_gap_eV": 4.6, "zero_point_energy_kJ_per_mol": 1489.5, "entropy_at_298_K_J_per_mol_K": 799, "strongest_harmonic_infrared_bands_[cm⁻¹,km/mol]": [[1469, 280], [1569, 874], [1609, 869], [3048, 304], [3123, 398]], "atoms_Å": "Pt 0.000 0.000 0.000; C -1.296 -2.067 -3.969; C -2.257 -0.989 -3.457; C -1.994 0.325 -4.199; C -3.691 -1.432 -3.714; C -1.945 -0.757 -1.981; O -0.746 -0.388 -1.783; C -2.914 -0.945 -0.994; C -2.748 -0.765 0.380; C -3.894 -1.005 1.359; C -3.442 -2.088 2.344; C -5.187 -1.447 0.687; C -4.140 0.304 2.115; O -1.678 -0.397 0.956; H -0.261 -1.768 -3.811; H -1.457 -2.226 -5.037; H -1.463 -3.016 -3.455; H -2.160 0.184 -5.269; H -2.667 1.112 -3.851; H -0.968 0.657 -4.043; H -3.919 -2.379 -3.221; H -4.414 -0.684 -3.384; H -3.832 -1.577 -4.787; H -3.886 -1.261 -1.326; H -3.259 -3.033 1.829; H -4.220 -2.253 3.092; H -2.525 -1.790 2.851; H -5.953 -1.597 1.450; H -5.066 -2.390 0.151; H -5.560 -0.695 -0.012; H -3.232 0.634 2.619; H -4.923 0.157 2.862; H -4.463 1.094 1.434; C 3.448 2.089 -2.337; C 3.897 1.005 -1.353; C 4.143 -0.303 -2.109; C 5.188 1.445 -0.677; C 2.748 0.764 -0.376; O 1.679 0.397 -0.954; C 2.913 0.944 0.999; C 1.942 0.756 1.984; C 2.251 0.989 3.461; C 1.291 2.068 3.970; C 3.685 1.430 3.721; C 1.985 -0.324 4.201; O 0.744 0.388 1.784; H 3.264 3.034 -1.822; H 4.227 2.254 -3.084; H 2.532 1.792 -2.846; H 3.236 -0.633 -2.615; H 4.928 -0.156 -2.854; H 4.464 -1.095 -1.429; H 5.560 0.692 0.021; H 5.956 1.595 -1.439; H 5.067 2.388 -0.141; H 3.885 1.260 1.332; H 1.449 2.227 5.039; H 1.459 3.017 3.456; H 0.256 1.770 3.810; H 3.916 2.377 3.228; H 4.408 0.681 3.391; H 3.825 1.574 4.794; H 2.149 -0.184 5.272; H 0.959 -0.655 4.044; H 2.657 -1.113 3.855"}}, {"species": "Pt(thd)", "name": "(2,2,6,6-tetramethyl-3,5-heptanedionato)platinum", "formula": "C11H19O2Pt", "spin": "doublet", "⟨S²⟩_in_ωB97M-V": 0.759, "spins_tried": ["doublet", "quartet"], "starts_relaxed": {"by the learned potential": 38, "by DFT, until clearly higher": 3}, "in_PBE0-D3(BJ)": {"bonds_to_the_centre": [{"ligand": "thd", "count": 1, "binds": "by 2 of its 2 possible donor atoms", "distances_Å": {"Pt–O": [2.001, 2.009]}, "sum_of_those_bonds'_orders": 1.02, "ligand's_intrinsic_charge_e": -0.44}], "angles_degrees": {"O–Pt–O": [103]}, "centre's_charge_e": {"intrinsic": 0.45, "Bader": 0.48}, "centre's_intrinsic_spin_population": 0.73, "dipole_moment_D": 1.94, "highest_filled_level_eV": -5.52, "orbital_gap_eV": 3.33, "zero_point_energy_kJ_per_mol": 740.5, "entropy_at_298_K_J_per_mol_K": 549, "strongest_harmonic_infrared_bands_[cm⁻¹,km/mol]": [[1447, 302], [1554, 413], [1590, 283], [3048, 111], [3123, 134]], "atoms_Å": "Pt 0.000 0.000 0.000; C 1.678 4.298 -0.118; C 1.019 3.939 1.208; C -0.146 4.899 1.462; C 2.053 4.068 2.330; C 0.490 2.501 1.169; O 0.682 1.888 0.073; C -0.144 2.001 2.320; C -0.722 0.760 2.602; C -1.358 0.487 3.968; C -0.644 -0.720 4.581; C -2.832 0.145 3.731; C -1.271 1.659 4.936; O -0.798 -0.247 1.819; H 2.047 5.325 -0.069; H 2.518 3.640 -0.338; H 0.974 4.225 -0.947; H 0.222 5.928 1.454; H -0.623 4.720 2.426; H -0.907 4.806 0.685; H 2.880 3.371 2.182; H 2.461 5.082 2.333; H 1.620 3.876 3.312; H -0.190 2.709 3.130; H -0.708 -1.585 3.923; H -1.104 -0.974 5.538; H 0.411 -0.502 4.759; H -3.365 0.992 3.292; H -2.930 -0.707 3.058; H -3.311 -0.103 4.680; H -1.743 1.376 5.879; H -1.793 2.541 4.559; H -0.237 1.932 5.155"}}, {"species": "thd", "name": "the neutral radical of the 2,2,6,6-tetramethyl-3,5-heptanedionato ligand", "formula": "C11H19O2", "smiles": "CC(C)(C)C(=O)C=C([O])C(C)(C)C", "spin": "doublet", "⟨S²⟩_in_ωB97M-V": 0.768}], "run_times": ["search over shapes, conformers and spins, with the learned potential OrbMol-v2, 3 runs (32 to 65 atoms): 176 to 1,363 s each on 4 vCPUs (AMD EPYC).", "PBE0-D3(BJ) relaxations and vibrations, in the DFT code (65 atoms): 152 s on one H200.", "single points in four functionals, with PBE0's charges and bond orders, in the DFT code (65 atoms): 56 s on one H200.", "PBE0-D3(BJ) relaxations and vibrations, in the DFT code, 2 runs (32 to 33 atoms): 229 to 1,679 s each on 16 vCPUs (AMD EPYC).", "single points in four functionals, with PBE0's charges and bond orders, in the DFT code, 2 runs (32 to 33 atoms): 104 to 577 s each on 16 vCPUs (AMD EPYC).", "PBE0 single points without and with spin–orbit coupling, in the DFT code (65 atoms): 79 s on 32 vCPUs (AMD EPYC).", "PBE0 single points without and with spin–orbit coupling, in the DFT code (33 atoms): 321 s on 16 vCPUs (AMD EPYC).", "PBE0 single points without and with spin–orbit coupling, in the DFT code (32 atoms): 446 s on 8 vCPUs (AMD EPYC).", "PBE0-D3(BJ) single points of the two unrelaxed fragments, in the DFT code (33 atoms): 41 s on 32 vCPUs (AMD EPYC)."]}